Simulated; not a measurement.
{"formula": "Sr2AgAu4Zn3", "space_group": "P-4m2", "property": "electric field gradients and quadrupole couplings", "method": {"name": "r²SCAN", "program": "dft", "known_error": "These runs use's own PAW data, which differ from the ground state's."}, "notes": ["The gradients are for atoms at rest. Vzz is the tensor's principal value of largest size. A coupling is the size of eQVzz/h, for the isotope's tabulated quadrupole moment Q (Stone, IAEA, INDC(NDS)-0833, 2021). A site's number counts its element's sites in the structure's order.", "Spin–orbit coupling is left out, which can move the gradients at and beside Au. In our tests it moved some heavy elements' by next to nothing, and Bi's in Bi₂Se₃ by over half."], "caution": "Some of these results are doubtful; see the notes after them.", "structure": {"cell": {"a": 4.558, "c": 10.467}, "sites": [["Sr", "2g", 0, 0.5, 0.254], ["Ag", "1a", 0, 0, 0], ["Au", "1c", 0.5, 0.5, 0.5], ["Au", "1d", 0, 0, 0.5], ["Au", "2g", 0, 0.5, 0.8581], ["Zn", "1b", 0.5, 0.5, 0], ["Zn", "2g", 0, 0.5, 0.6177]], "relaxed_in": "r²SCAN", "starting_structure": "a calculated one from the Alexandria database"}, "values": {"sites": {"Sr": {"Vzz_1e21_V_per_m2": 0.94, "asymmetry": 0.69, "isotope": "87Sr", "quadrupole_coupling_size_MHz": 6.95, "highest_NQR_line_MHz": 1.11}, "Ag": {"Vzz_1e21_V_per_m2": 3.31, "asymmetry": 0.0}, "Au1": {"Vzz_1e21_V_per_m2": 15.6, "asymmetry": 0.0, "Vzz_axis": "along c", "isotope": "197Au", "quadrupole_coupling_size_MHz": 206, "highest_NQR_line_MHz": 103}, "Au2": {"Vzz_1e21_V_per_m2": 16.0, "asymmetry": 0.0, "Vzz_axis": "along c", "isotope": "197Au", "quadrupole_coupling_size_MHz": 212, "highest_NQR_line_MHz": 106}, "Au3": {"Vzz_1e21_V_per_m2": -11.1, "asymmetry": 0.17, "Vzz_axis": "along c (towards a neighbouring Zn)", "isotope": "197Au", "quadrupole_coupling_size_MHz": 147, "highest_NQR_line_MHz": 73.6}, "Zn1": {"Vzz_1e21_V_per_m2": 0.68, "asymmetry": 0.0, "isotope": "67Zn", "quadrupole_coupling_size_MHz": 2.02, "highest_NQR_line_MHz": 0.606}, "Zn2": {"Vzz_1e21_V_per_m2": -2.42, "asymmetry": 0.06, "isotope": "67Zn", "quadrupole_coupling_size_MHz": 7.14, "highest_NQR_line_MHz": 2.14}}}, "ground_state": {"method": "r²SCAN", "program": "dft", "energy_above_hull_meV_per_atom": 32, "magnetic_order": "none"}, "notes_on_the_results": {"notes": ["By Löwdin's projections in the DFT code, Au1's d orbitals hold 9.77 electrons, and dxy + dx²−y² − (dxz + dyz)/2 − dz² is 0.00, with z along the axis of Vzz; Au2's d orbitals hold 9.77 electrons, and dxy + dx²−y² − (dxz + dyz)/2 − dz² is 0.00, with z along the axis of Vzz; Au3's d orbitals hold 9.76 electrons, and dxy + dx²−y² − (dxz + dyz)/2 − dz² is 0.00, with z along the axis of Vzz. These counts move charge from anions to cations, so they compare only between sites with like neighbours, and to about 0.03 electron. A positive imbalance makes Vzz more positive, but uneven p orbitals, which aren't counted, often outweigh it.", "The gradient at Au1, Au2 and Au3 is less sure than the known error says. Those of linear gold(I) were 11 to 38% too small, and those of square-planar gold(III) up to 1.9 mm/s off, most of all where the measured one is near zero.", "At Sr, Ag, Zn1 and Zn2, a coarser mesh of k-points may change the gradient by up to a quarter, or by 0.04 × 10²¹ V/m² where it is small."]}, "run_times": {"this_property": ["r²SCAN single point with electric field gradients (10 atoms, 1,800 k-points): 2.6 min on 4 vCPUs (Intel Xeon).", "r²SCAN single point with electric field gradients on a coarser k-mesh as a check (10 atoms, 864 k-points): 37 s on 4 vCPUs (Intel Xeon).", "r²SCAN single point (10 atoms, 384 k-points): 28 s on 4 vCPUs (AMD EPYC).", "Together these used 15 vCPU-minutes."]}}